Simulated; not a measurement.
{"formula": "NaMnF4", "space_group": "P2_1/c", "property": "lattice thermal conductivity", "of": {"temperature_K": 300}, "method": {"name": "the phonons' Boltzmann equation with three-phonon, four-phonon and isotope scattering but none by spins, and wave-like tunnelling between branches, on forces from r²SCAN+U", "program": "The DFT code, phono3py 4.13 and FourPhonon 1.3, with our own scripts for the force constants", "known_error": "In our test of r²SCAN near 300 K on 7 crystals with such strongly damped phonons, it was typically a factor of 1.4 from the measured value, and mostly too low. None of those was a metal or a magnet, or held hydrogen."}, "notes": ["The conductivity is a mean over directions, for the perfect lattice as it is at 0 K, whether or not that survives to this temperature.", "The force constants were fitted to the forces in 118 randomly displaced supercells, with Born charges found by perturbation theory with PBEsol+U, on the crystal as relaxed in that, with a U of 3.9 eV on Mn.", "The forces are those of the ferromagnetic state that was calculated, at 0 K. Heat that the spins carry is left out, and so is their scattering of phonons. That scattering would lower the lattice's part, above all where the spins are disordered. In our test at 300 K, MnF₂, MnO and MnTe, and NiO and Fe₂O₃ with a U, came out at 0.7 to 1.4 times their measured conductivities, but Cr₂O₃ at 3.4 times.", "The strongest bonds set the cubic forces' share, which says little of a loosely held atom.", "The carriers' medians are weighted by the heat that each mode carries, and that of the free path needn't be the product of the other two. These medians follow whichever modes still carry the heat, so more scattering can raise them.", "Branches are counted from the lowest at each wavevector.", "The phonons' mesh has 729 wavevectors, and a listed mode's share of the heat is that of all its equivalent wavevectors together. The modes nearest Γ also stand for the longer waves that the mesh misses, so their shares, and those of the lowest frequencies, depend on the mesh. The four-phonon rates are sampled at random, so the lifetime and share of a mode that is scattered mostly that way can be far off.", "Tunnelling between branches is in the conductivity, and is left out of the shares of the heat and of the medians.", "An element's sites are numbered in the order in which the structure lists them.", "The heat capacity and the diffusivity too are the vibrations' alone.", "Wavevectors q are in the reciprocal axes of the conventional cell.", "The remaining notes are on the crystal's structure and ground state.", "In our tests on five chlorides and bromides, the gap in r²SCAN with a U was up to 1.5 eV too narrow. We have tested no fluoride, whose gap may be several eV too narrow.", "r²SCAN+U can choose the wrong magnetic order, or give one to a crystal that really has none."], "caution": "Some of these results are doubtful; see the notes after them.", "values": {"conductivity_W_per_m_K": 2.5, "conductivity_by_axis_W_per_m_K": {"a": 2.0, "b": 2.7, "c": 3.1}, "principal_conductivities_W_per_m_K": [1.9, 2.7, 3.1], "isotopically_pure_conductivity_W_per_m_K": 2.5, "conductivity_in_100_nm_grains_W_per_m_K": 2.2, "conductivity_by_axis_within_one_100_nm_grain_W_per_m_K": {"a": 1.8, "b": 2.4, "c": 2.7}, "frequency_below_which_heat_is_carried_in_100_nm_grains_cm-1": {"50%": 71, "90%": 263}, "percent_of_heat_by_the_lowest_three_branches_in_100_nm_grains": 58, "lattice_thermal_diffusivity_mm2_per_s": 0.94, "isochoric_heat_capacity_MJ_per_m3_K": 2.72, "heat_carriers": {"median_free_path_nm": 7.8, "median_speed_km_per_s": 2.6, "median_lifetime_ps": 2.5, "percent_of_heat_capacity_that_carries_half_the_heat": 1.8}, "frequency_below_which_heat_is_carried_cm-1": {"50%": 65, "90%": 241}, "percent_of_heat_by_frequency_cm-1": {"0 to 100": 73, "100 to 200": 14, "200 to 300": 5, "300 to 400": 1, "400 to 500": 1, "500 to 600": 2, "over 600": 3}, "percent_of_heat_by_branch": {"1": 32, "2": 21, "3": 10, "4": 10, "5": 3, "6": 3, "7 to 36": 21}, "modes_that_carry_the_most_heat": [{"branch": 1, "at": "q = (1/9, 1/9, 0)", "equivalent_wavevectors": 4, "frequency_cm-1": 24, "speed_km_per_s": 2.9, "lifetime_ps": 26, "percent_of_heat": 2.4}, {"branch": 2, "at": "q = (0, 0, 1/9)", "equivalent_wavevectors": 2, "frequency_cm-1": 25, "speed_km_per_s": 3.8, "lifetime_ps": 24, "percent_of_heat": 2.0}, {"branch": 1, "at": "q = (0, 1/9, 1/9)", "equivalent_wavevectors": 4, "frequency_cm-1": 25, "speed_km_per_s": 2.9, "lifetime_ps": 18, "percent_of_heat": 1.8}, {"branch": 1, "at": "q = (0, 0, 1/9)", "equivalent_wavevectors": 2, "frequency_cm-1": 18, "speed_km_per_s": 2.6, "lifetime_ps": 36, "percent_of_heat": 1.4}, {"branch": 3, "at": "q = (0, 0, 1/9)", "equivalent_wavevectors": 2, "frequency_cm-1": 36, "speed_km_per_s": 5.3, "lifetime_ps": 8.3, "percent_of_heat": 1.3}, {"branch": 1, "at": "q = (1/9, 0, −1/9)", "equivalent_wavevectors": 2, "frequency_cm-1": 21, "speed_km_per_s": 2.6, "lifetime_ps": 31, "percent_of_heat": 1.3}, {"branch": 2, "at": "q = (1/9, 1/9, 0)", "equivalent_wavevectors": 4, "frequency_cm-1": 34, "speed_km_per_s": 3.5, "lifetime_ps": 8.5, "percent_of_heat": 1.2}, {"branch": 1, "at": "q = (0, 1/9, 0)", "equivalent_wavevectors": 2, "frequency_cm-1": 21, "speed_km_per_s": 2.7, "lifetime_ps": 20, "percent_of_heat": 1.1}], "heat_capacity_weighted_anharmonic_linewidth_percent_of_frequency": 4.1, "cubic_forces_at_classical_thermal_displacements_percent_of_harmonic": 19, "four_phonon_percent_of_heat_carrying_phonons_scattering": 20, "tunnelling_percent_of_conductivity": 16}, "structure": {"cell": {"a": 5.739, "b": 4.896, "c": 5.793, "beta": 108.79}, "sites": [["Na", "2a", 0, 0, 0], ["Mn", "2d", 0.5, 0, 0.5], ["F", "4e", 0.1943, 0.1551, 0.3854], ["F", "4e", 0.3762, 0.7331, 0.6629]], "relaxed_in": "r²SCAN+U (U = 1.7 eV on Mn)", "starting_structure": "a measured one from the Crystallography Open Database"}, "ground_state": {"method": "r²SCAN+U", "program": "dft", "energy_above_hull_meV_per_atom": 0, "magnetic_order": "ferromagnetic", "kind_of_order_is_decided_in_this_method": false}, "notes_on_the_results": {"notes": ["The direction of the lowest principal value lies 1° from the normal to b and c.", "The conductivity would be 26% higher without four-phonon scattering, and 1% lower in the relaxation-time approximation.", "Our own correction for the longest sound waves, which phono3py's mesh samples poorly, gives 9% of the conductivity.", "The grains' walls are taken to scatter every phonon. The conductivity in grains includes 0.40 W/(m K) of tunnelling, which was calculated again with the walls' scattering added to the modes' widths. The values by axis within one grain include tunnelling.", "Tunnelling isn't calculated again for the mean values without four-phonon scattering and with one isotope of each element, but is held at 0.40 W/(m K).", "By the fitted force constants, the lowest optical mode at Γ is 42 cm⁻¹, with 100% of its kinetic energy on F (72% on F2 and 28% on F1); and the lowest mode of the waves that double the cell, at q = (1/2, 0, 0), is 45 cm⁻¹, with 98% of its kinetic energy on F (71% on F2 and 27% on F1). A mode can be low because its atoms are heavy, so these shares needn't show which atom is held most loosely.", "At 300 K its phonons are strongly damped. Heat then also shifts their frequencies, which is left out, and can change the value by a third or more.", "A separate calculation of its harmonic spectrum, by frozen waves, found no imaginary mode at its own wavevectors.", "The remaining notes are on the crystal's structure and ground state.", "The magnetic order is undecided, since the lowest states are too close to rank with confidence.", "The gap depends on the order: in r²SCAN+U and on the same k-points, another state, with opposed spins and no net moment, has a gap that is 0.06 eV wider."]}, "run_times": {"this_property": ["Drawing of randomly displaced supercells: 2 s on 4 vCPUs (AMD EPYC).", "r²SCAN+U single point, 108 runs (spin-polarised): from 7 s (36 atoms, 9 k-points) to 31 s (48 atoms, 9 k-points) on 16 vCPUs, summing to 31 min.", "r²SCAN+U single point, 14 runs (spin-polarised): from 25 s (36 atoms, 6 k-points) to 31 s (48 atoms, 4 k-points) on 4 vCPUs (AMD EPYC), summing to 6.7 min.", "PBEsol+U single point, 5 runs (12 atoms, spin-polarised): from 7 s (36 k-points, light settings) to 25 s (240 k-points) on 4 vCPUs (AMD EPYC), summing to 60 s.", "PBEsol+U search for the lowest filling of the orbitals, 2 runs (12 atoms, 3×3×3 k-mesh, spin-polarised, light settings): 5 s each on 4 vCPUs (AMD EPYC).", "PBEsol+U relaxation (12 atoms, 60 k-points, spin-polarised, 6 steps): 19 s on 4 vCPUs (AMD EPYC).", "PBEsol+U single point with band energies, 3 runs (12 atoms, 240 k-points, spin-polarised): from 11 s (bands at 46 k-points) to 13 s (bands at 127 k-points) on 16 vCPUs (AMD EPYC), summing to 35 s.", "PBEsol+U DFPT permittivity and Born charges with their ground state (12 atoms, 90 k-points, further k-points of its own for the field's response, spin-polarised): 18 s on 16 vCPUs (AMD EPYC).", "phono3py and FourPhonon, phonon Boltzmann transport with three-phonon scattering and randomly sampled four-phonon processes, after a fit of force constants to given forces (12 atoms, 729 three-phonon q-points): 6.5 min on 16 vCPUs (AMD EPYC).", "Together these used 11 vCPU-hours."]}}